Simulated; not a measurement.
{"formula": "Ta2Pt3Se8", "space_group": "Pbam", "property": "point defect", "of": {"defect": "interstitial Ta"}, "method": {"name": "r²SCAN supercell at one k-point, searched from several starting structures in PBEsol, corrected for its size, and set against HSE06's band edges", "program": "VASP 6.6.1, with our DFT code for the band edges and the permittivity, and pydefect 0.10.1 for the correction"}, "notes": ["Charges from +5 to −3 were calculated, in a supercell of 78 atoms whose images lie 10.8 Å apart. There, at one mean-value k-point, away from Γ, VASP relaxed 29 defect structures with PBEsol, and then, with r²SCAN, the best at each charge that the defect held. A relaxation stops, often at its first step in the second functional, once it is predicted to gain under 4 meV more in the first or 8 meV in the second, and that gain is counted. One that runs out of steps may have up to 50 meV left. The size correction (after Kumagai and Oba) uses a static permittivity of 11.7 to 18.6 by axis.", "Each charge's spin was chosen at a k-point that splits degenerate levels, and in PBEsol unless another came close there, so a higher one may be the true one. Only its likeliest places were calculated, so a lower one may have been missed. Only the nearest neighbours are listed, so longer bonds may be left out."], "caution": "Some of these results are doubtful; see the notes after them.", "values": {"host_band_gap_eV": 1.17, "stable_charges": [3, 2, 1, 0], "further_charges_may_be_stable": true, "transition_levels": [{"charges": "+3/+2", "above_valence_band_eV": 0.3, "below_conduction_band_eV": 0.86}, {"charges": "+2/+1", "above_valence_band_eV": 0.95, "below_conduction_band_eV": 0.22}, {"charges": "+1/0", "above_valence_band_eV": null, "below_conduction_band_eV": null}], "formation_energy_with_fermi_level_at_valence_band_top_eV": {"+3": 2.3, "+2": 2.61, "+1": 3.56, "0": null}, "formation_energy_with_fermi_level_in_mid_gap_eV": 3.78, "growth_for_these_energies": {"favours_the_defect": "most", "chemical_potentials_from_elements_at_0_K_eV": {"Ta": -1.59}, "in_equilibrium_with": ["solid TaPt₃ from the Materials Project", "solid TaSe₂ from the Materials Project"]}, "opposite_growth": {"chemical_potentials_from_elements_at_0_K_eV": {"Ta": -2.57}, "in_equilibrium_with": ["solid PtSe₂ from the Materials Project", "solid Ta₂PtSe₆ (structure by analogy)"], "adds_to_formation_energy_eV": 0.97}, "unpaired_electrons": {"+3": 2, "+2": 3, "+1": null}, "capture_of_a_carrier": {"charge_before": 3, "captures": "electron", "zero_phonon_line_eV": 0.86, "relaxation_energy_eV": 0.07, "mean_phonon_energy_meV": null, "huang_rhys_factor": null, "classical_barrier_to_nonradiative_capture_eV": null, "emission_peak_if_radiative_eV": 0.79, "emission_width_at_300_K_eV": 0.14}}, "structure": {"cell": {"a": 11.07, "b": 15.297, "c": 3.587}, "sites": [["Pt", "2a", 0, 0, 0], ["Pt", "4g", 0.1441, 0.2778, 0], ["Ta", "4h", 0.2006, 0.8749, 0.5], ["Se", "4g", 0.0308, 0.8418, 0], ["Se", "4g", 0.2216, 0.9996, 0], ["Se", "4h", 0.0667, 0.3747, 0.5], ["Se", "4h", 0.2347, 0.7085, 0.5]], "relaxed_in": "r²SCAN", "starting_structure": "a calculated one from the Materials Project"}, "ground_state": {"method": "r²SCAN", "program": "our DFT code", "energy_above_hull_meV_per_atom": 0, "magnetic_order": "none"}, "notes_on_the_results": {"notes": ["Aligned by the mean electrostatic potential, HSE06's valence-band top lies 0.25 eV below r²SCAN's, and its conduction-band bottom 0.06 eV above r²SCAN's, whose gap is 0.86 eV with the supercell's settings. These values leave out spin–orbit coupling, which narrows the ground state's gap by 0.05 eV. Unless it is said below, a deep level stays put while those edges move, so its depth changes by that edge's shift.", "The level (+1/0) isn't given: a further electron may well be held like the one before it, but this method can't show how deeply. It isn't known whether the defect can turn negative. At a charge of +1 the electron has a wide orbital made of the band's own states, so that electron's energy is counted from the conduction-band bottom, and moves with it from r²SCAN to HSE06.", "At a charge of +3, with two unpaired electrons and 66% of the atoms' spin on one Ta, it has 5 Se at 2.58 to 2.64 Å and 1 Pt at 3.01 Å. At a charge of +2, with three unpaired electrons and 58% of the atoms' spin on one Ta, it has 5 Se at 2.57 to 2.66 Å and 1 Pt at 3.05 Å. At a charge of +1, with two unpaired electrons and 61% of the atoms' spin on one Ta, it has 5 Se at 2.53 to 2.67 Å and 1 Pt at 3.04 Å.", "At a charge of +5 it or the atoms near it can rearrange, but the best such structure that was found misses being stable by 0.07 eV where it comes nearest: it has 5 Se at 2.43 to 2.74 Å and 2 Pt at 2.80 to 2.94 Å.", "From its element at 0 K, whatever else that would form, it costs 1.59 eV less.", "At a charge of +3 the defect can capture an electron from the conduction-band bottom, which frees 0.86 eV. The atoms then move, by 2.0 amu^½ Å in mass-weighted distance, and give 0.07 eV to phonons, so the emission peaks at 0.79 eV. They relax too little within the cell for the phonons' energy to be told from noise, but by a classical estimate the band is 0.14 eV wide at half its height at 300 K. As it came, that energy is 18 meV, for a Huang–Rhys factor of 4.0, which is only for information. The two states' parabolas cross 2.2 eV up, which is the classical barrier to capture without light. Any error in HSE06's gap passes into these energies. This isn't the light of a transition within Ta's own d or f shells, which wasn't calculated. With so little relaxation the barrier can't be told from noise either. In our tests in GaN, this method's emission peaks were 0.15 to 0.9 eV too low.", "Where Ta has a partly filled d or f shell, its levels are less sure, since r²SCAN misplaces such a shell. The spin isn't settled, since with four unpaired electrons the charge of +1 lies only about 0.06 eV higher than with two. This method has missed carriers that trap themselves on low-spin Co in its oxides, so it may miss one on Pt here, and a level near a band edge may in truth be deeper. Not every starting structure settled in the search for a distortion that traps an electron at a charge of +5, so a lower state at a charge of +4 may have been missed.", "These further numbers aren't settled. By r²SCAN's own states, at +5, +4, +3, +2, +1, 0, −1, −2 and −3, (+1/0) lies 0.10 eV inside the conduction band. A carrier in a wide orbital is counted from its band edge there, and moves with it from r²SCAN to HSE06. The energy of so spread an electron depends on the cell. At its one k-point, the perfect crystal's lowest empty level lies 0.28 eV above the conduction-band bottom.", "These numbers aren't settled, and are only for information. With the Fermi level at the valence-band top, the formation energy came out at 2.37 eV at a charge of +5, 2.51 eV at +4 and 4.68 eV or less at 0. A bound isn't a run's energy, but that of the next charge with a weakly bound carrier added.", "With the Fermi level at the valence-band top, the formation energy is 6.23 eV at a charge of −1 and 8.66 eV at −3. By these runs those charges are never stable, and in a larger cell the defect may not keep them.", "The remaining notes are on the crystal's structure and ground state.", "At its size, the gap in r²SCAN is typically 20 to 40% too narrow, by our tests, and can be under half the real one."], "on_the_method": {"known_error": "This sort of defect wasn't checked systematically, but donors' levels deeper than 0.1 eV were 0.4 eV from measured ones on average, and anion vacancies' 0.6 eV; formation energies were 0.5 eV off for Schottky and Frenkel pairs, nearly all in halides, and a like calculation of neutral oxygen vacancies was 0.8 eV off."}}, "run_times": {"this_property": ["Our DFT code, r²SCAN single point (26 atoms, 20 k-points): 24 s on 4 vCPUs (AMD EPYC).", "Our DFT code, HSE06 single point with band energies (26 atoms, 24 k-points, bands at 2 k-points): 5.2 min on 32 vCPUs (AMD EPYC).", "Our DFT code, HSE06 single point (26 atoms, 24 k-points): 4.2 min on 32 vCPUs (AMD EPYC).", "Our DFT code, r²SCAN single point with band energies (26 atoms, 32 k-points, bands at 4 k-points): 42 s on 4 vCPUs (AMD EPYC).", "Our DFT code, r²SCAN DFPT Γ-point phonons, permittivity and Born charges with their ground state (26 atoms, 40 k-points, further k-points of its own for the field's response): 15 s on one H100 GPU.", "pydefect, finite-size charge corrections, 39 runs: 2 to 4 s each on 4 vCPUs, summing to 91 s.", "Its runs, timed or not, include those on the perfect crystal, and any on an element, but not those behind its hull of competing phases."]}}